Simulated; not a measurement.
{"material": "amorphous SiO₂/largely crystalline HfO₂ with an oxide layer of 75% Zr and 25% Ge", "family": "dipole layers between amorphous silica and largely crystalline hafnia", "design": {"dopant": "Zr", "codopant": "Ge", "share": 25}, "added_cations_1e14_per_cm2": {"Ge": 1.81, "Zr": 5.44}, "method": "Learned potentials made this structure. NEP89 quenched the two films, and PET-MAD relaxed them, and then, with every mass set to 25 u, melted the middle of the stack at 5000 K, held it at 3200 K for 4.5 ps, cooled it to 1400 K in 9 ps and then to 100 K, and relaxed it. r²SCAN at 500 eV (PAW, Γ point, dipole correction) then relaxed it for up to 12 steps, towards 0.12 eV/Å. Atoms tagged 0 stayed where the potentials put them, and those tagged 2 moved as one body. The undoped stacks' and crystalline oxides' values were calculated beforehand in the DFT code, with the same PAW files. A threshold shift is the vacuum step of a blank, which is the same stack with a layer of HfO₂, less this stack's.", "check_against_measurements": "This method missed its check: for six elements, differences between mean shifts were 0.32 V off, where 0.25 was allowed and predicting no change gives 0.44. That supports a large change's direction, and not its size. The other quantities are unchecked. No measured shift was compared for Ge. No measured shift was compared for Zr.", "limits": "There is no silicon channel, gate metal or fixed charge, and the layer was put at the interface by hand. The potentials have no explicit long-range electrostatics. PET-MAD's energies favour large dipoles more than r²SCAN's do, so it probably exaggerates differences between layers. The slab's free faces can set its gap. The melt's height is fixed by an assumed volume for each oxide, which the added thickness mostly repeats.", "note": "This is one small glass. Its step scatters from glass to glass by 0.6 to 1.2 V, depending on the layer, so only the mean of many is a prediction. A state's shares are as the DFT code divides it among the atoms, and another division would give other shares.", "zero_of_the_shifts": "The blank only adds HfO₂ to HfO₂, which should shift nothing, yet its vacuum step lies 0.26 ± 0.05 V from that of the stack with no layer, for an unknown cause. So the zero of these shifts is unsure by about that much, and those from the blank were mostly more negative than the measured ones. This layer's mean shift is negative from the blank and positive from the stack with no layer, so the calculation doesn't show which way it moves a threshold.", "threshold_shift_of_all_cells_V": {"mean": -0.097, "standard_error": 0.07, "cells": 127, "mean_from_the_stack_with_no_layer": 0.168}, "r2SCAN": {"vacuum_step_hafnia_less_silica_eV": -1.394, "slab_gap_eV": 4.185, "highest_filled_state_shares": {"O": 0.95, "Si": 0.0, "Hf": 0.04, "Zr": 0.0, "Ge": 0.0}, "lowest_empty_state_shares": {"O": 0.36, "Si": 0.01, "Hf": 0.07, "Zr": 0.55, "Ge": 0.01}, "threshold_shift_V": 0.104, "largest_force_left_eV_per_angstrom": 0.103, "dopants": {"Ge": {"effective_coordination_number": 3.94, "oxygen_bond_angstrom": 1.757, "share_of_its_oxygens_on_Si": 0.38, "share_of_its_oxygens_on_Hf": 0.12}, "Zr": {"effective_coordination_number": 5.42, "oxygen_bond_angstrom": 2.094, "share_of_its_oxygens_on_Si": 0.31, "share_of_its_oxygens_on_Hf": 0.5}}, "Si_O_Si_bridges": 42, "oxygens_on_one_Si": 12, "O_O_bonds": 0}, "structure_from_the_learned_potentials": {"cell_angstrom": [10.5, 10.5, 29.0], "elements": "O Si O Si O O O Si Si Si Si O O O O O O O Si O O O O O O O O Si Si O O O Si Si Si Si O O O O O Si O Si Si O O Si O O O Si Si Si O O Si O O O O O O O O O O Si Si O O Si O O O Hf Hf O O O O Hf Hf O O Hf O O O Hf Hf O Hf O O O O O O Hf Hf Hf O Hf Hf O O O O O O O O O Hf Hf Hf O O O O Hf Hf O O O Hf O O Hf O Hf Hf O Hf O O O O Hf O O O O O O O O O O O O O O Zr Zr Ge O Zr O O O Zr Zr Zr O O Ge", "tags": "000111001000100001110011001000101100001100001110000111111100111110111110122111221122221221111121112222111211111111122221222222111121212122122222111111111111111111111111", "positions_angstrom": [[5.39, 8.342, 5.736], [2.246, 3.444, 5.82], [2.34, 6.485, 7.804], [3.693, 8.256, 11.019], [9.139, 5.085, 10.627], [2.093, 0.455, 13.703], [1.194, 2.421, 5.103], [0.856, 8.887, 6.319], [7.859, 4.312, 9.986], [4.861, 2.137, 6.435], [2.404, 6.354, 6.175], [0.125, 1.775, 7.428], [8.601, 9.109, 13.278], [1.341, 10.381, 5.881], [5.27, 7.155, 8.052], [6.27, 3.005, 6.447], [5.158, 4.375, 8.295], [3.235, 3.864, 9.856], [9.58, 10.063, 12.347], [3.632, 6.99, 12.01], [3.773, 2.955, 5.528], [7.704, 4.504, 8.33], [6.586, 9.508, 18.245], [2.949, 2.326, 12.043], [3.962, 6.274, 5.806], [1.108, 8.76, 7.916], [2.562, 8.137, 9.897], [6.443, 4.4, 7.299], [5.823, 9.786, 6.35], [7.312, 9.922, 5.761], [7.247, 5.947, 13.391], [1.628, 7.661, 5.58], [6.528, 4.819, 12.462], [6.597, 1.693, 10.774], [0.986, 2.712, 8.408], [5.941, 8.342, 8.908], [6.418, 5.698, 6.307], [5.719, 9.681, 7.979], [0.571, 9.352, 12.29], [2.422, 8.452, 14.192], [4.353, 1.982, 7.986], [0.433, 1.247, 5.924], [5.031, 0.62, 5.876], [8.786, 10.09, 6.314], [7.862, 5.913, 14.902], [3.293, 9.581, 11.961], [4.553, 10.445, 14.766], [1.553, 7.498, 8.818], [9.752, 8.802, 6.051], [9.444, 0.815, 5.462], [1.853, 4.984, 5.485], [2.208, 3.088, 10.855], [0.184, 5.03, 10.19], [3.888, 5.94, 13.211], [6.966, 0.418, 9.87], [9.616, 1.01, 13.179], [1.986, 9.468, 13.045], [5.31, 2.495, 10.261], [0.121, 3.906, 9.055], [8.699, 10.322, 7.929], [7.525, 8.413, 9.289], [5.123, 8.455, 10.317], [7.138, 3.404, 12.984], [0.553, 6.53, 9.666], [1.548, 2.004, 9.772], [2.088, 3.343, 7.419], [1.168, 4.304, 11.281], [8.171, 9.933, 9.446], [4.467, 3.175, 9.092], [7.844, 2.731, 10.441], [6.027, 1.127, 12.217], [5.295, 6.881, 6.45], [2.002, 0.493, 16.395], [7.811, 0.577, 23.893], [7.483, 9.327, 22.08], [4.797, 6.024, 19.834], [7.4, 3.996, 18.464], [6.119, 7.62, 20.299], [10.252, 0.582, 23.842], [4.954, 9.334, 21.884], [0.89, 5.759, 18.279], [2.217, 4.024, 18.64], [1.12, 4.077, 22.369], [2.56, 4.076, 23.895], [5.001, 7.582, 23.842], [8.957, 5.827, 23.469], [6.096, 0.598, 20.322], [7.811, 4.077, 23.897], [2.234, 2.327, 22.081], [10.017, 2.318, 19.661], [3.203, 9.467, 15.79], [8.965, 7.822, 19.234], [4.61, 6.048, 16.464], [6.125, 1.995, 18.144], [2.561, 0.576, 23.895], [9.161, 6.908, 15.012], [5.648, 6.755, 18.094], [3.59, 0.589, 20.007], [7.483, 2.329, 22.082], [3.705, 5.827, 23.47], [3.706, 9.326, 23.469], [6.37, 4.079, 22.37], [8.338, 5.727, 18.168], [9.895, 5.841, 19.67], [10.212, 9.306, 19.788], [2.233, 9.327, 22.08], [3.168, 7.584, 16.693], [3.59, 7.75, 19.836], [6.802, 6.588, 15.959], [8.872, 4.061, 19.986], [3.436, 5.686, 18.311], [6.126, 4.175, 20.042], [6.638, 1.786, 15.63], [8.168, 9.142, 16.363], [4.81, 2.207, 19.812], [1.12, 0.577, 22.369], [8.957, 2.328, 23.47], [10.252, 4.083, 23.839], [10.206, 2.334, 21.885], [3.552, 2.323, 18.032], [7.812, 7.577, 23.894], [1.121, 7.578, 22.367], [8.956, 9.327, 23.469], [2.561, 7.576, 23.893], [10.205, 9.336, 21.883], [10.204, 5.836, 21.884], [5.038, 9.435, 19.648], [1.091, 2.934, 14.859], [0.835, 0.612, 20.214], [2.162, 7.414, 18.486], [2.233, 5.826, 22.08], [2.234, 0.574, 18.49], [6.37, 7.577, 22.369], [1.001, 2.334, 18.288], [6.37, 0.577, 22.368], [8.272, 4.346, 15.248], [7.483, 5.826, 22.083], [10.252, 7.582, 23.84], [0.812, 7.482, 20.238], [3.706, 2.326, 23.471], [4.956, 2.333, 21.886], [5.001, 4.081, 23.842], [5.002, 0.579, 23.841], [4.954, 5.836, 21.885], [4.51, 6.54, 14.559], [6.683, 5.033, 10.856], [0.125, 9.472, 15.163], [4.002, 2.601, 14.521], [9.167, 10.026, 10.75], [9.166, 1.289, 15.875], [3.84, 9.831, 17.855], [5.787, 4.302, 16.988], [1.169, 9.241, 18.359], [9.056, 0.292, 19.016], [4.196, 1.075, 13.097], [7.442, 7.664, 17.775], [9.126, 8.664, 14.92], [3.594, 3.939, 20.061], [8.079, 2.501, 14.476], [4.933, 4.82, 12.685], [2.532, 5.096, 13.578], [0.855, 4.051, 20.192], [0.5, 0.977, 15.035], [4.906, 2.621, 16.476], [7.773, 0.667, 17.435], [3.268, 4.305, 16.226], [8.634, 2.501, 18.085], [2.584, 3.743, 14.659]]}, "structure_after_r2SCAN": {"cell_angstrom": [10.5, 10.5, 29.0], "elements": "O Si O Si O O O Si Si Si Si O O O O O O O Si O O O O O O O O Si Si O O O Si Si Si Si O O O O O Si O Si Si O O Si O O O Si Si Si O O Si O O O O O O O O O O Si Si O O Si O O O Hf Hf O O O O Hf Hf O O Hf O O O Hf Hf O Hf O O O O O O Hf Hf Hf O Hf Hf O O O O O O O O O Hf Hf Hf O O O O Hf Hf O O O Hf O O Hf O Hf Hf O Hf O O O O Hf O O O O O O O O O O O O O O Zr Zr Ge O Zr O O O Zr Zr Zr O O Ge", "tags": "000111001000100001110011001000101100001100001110000111111100111110111110122111221122221221111121112222111211111111122221222222111121212122122222111111111111111111111111", "positions_angstrom": [[5.39, 8.342, 5.736], [2.246, 3.444, 5.82], [2.34, 6.485, 7.804], [3.699, 8.333, 10.942], [9.147, 5.102, 10.629], [2.18, 0.478, 13.676], [1.194, 2.421, 5.103], [0.856, 8.887, 6.319], [7.872, 4.348, 9.964], [4.861, 2.137, 6.435], [2.404, 6.354, 6.175], [0.125, 1.775, 7.428], [8.655, 9.265, 13.199], [1.341, 10.381, 5.881], [5.27, 7.155, 8.052], [6.27, 3.005, 6.447], [5.158, 4.375, 8.295], [3.228, 3.871, 9.842], [9.62, 10.197, 12.248], [3.615, 7.046, 11.877], [3.773, 2.955, 5.528], [7.704, 4.504, 8.33], [6.608, 9.742, 18.038], [2.939, 2.356, 12.032], [3.962, 6.274, 5.806], [1.108, 8.76, 7.916], [2.572, 8.205, 9.832], [6.443, 4.4, 7.299], [5.823, 9.786, 6.35], [7.312, 9.922, 5.761], [7.285, 6.095, 13.251], [1.628, 7.661, 5.58], [6.544, 4.952, 12.367], [6.623, 1.733, 10.745], [0.986, 2.712, 8.408], [5.941, 8.342, 8.908], [6.418, 5.698, 6.307], [5.719, 9.681, 7.979], [0.607, 9.493, 12.154], [2.441, 8.482, 14.018], [4.353, 1.982, 7.986], [0.433, 1.247, 5.924], [5.031, 0.62, 5.876], [8.786, 10.09, 6.314], [7.915, 6.088, 14.758], [3.322, 9.68, 11.846], [4.607, 10.484, 14.629], [1.553, 7.498, 8.818], [9.752, 8.802, 6.051], [9.444, 0.815, 5.462], [1.853, 4.984, 5.485], [2.201, 3.096, 10.839], [0.19, 5.031, 10.192], [3.899, 6.044, 13.09], [6.942, 0.463, 9.819], [9.694, 1.15, 13.047], [2.013, 9.542, 12.917], [5.301, 2.513, 10.279], [0.121, 3.906, 9.055], [8.699, 10.322, 7.929], [7.524, 8.431, 9.292], [5.151, 8.505, 10.306], [7.165, 3.542, 12.867], [0.574, 6.534, 9.685], [1.552, 2.002, 9.767], [2.088, 3.343, 7.419], [1.154, 4.291, 11.281], [8.143, 9.963, 9.421], [4.463, 3.177, 9.09], [7.854, 2.771, 10.408], [6.143, 1.183, 12.216], [5.295, 6.881, 6.45], [2.034, 0.727, 16.247], [7.845, 0.808, 23.675], [7.517, 9.558, 21.861], [4.84, 6.242, 19.621], [7.455, 4.207, 18.256], [6.176, 7.846, 20.074], [10.286, 0.813, 23.624], [4.988, 9.565, 21.665], [0.92, 5.978, 18.072], [2.251, 4.238, 18.438], [1.155, 4.308, 22.15], [2.594, 4.307, 23.677], [5.035, 7.813, 23.623], [8.991, 6.058, 23.25], [6.14, 0.82, 20.102], [7.845, 4.308, 23.679], [2.268, 2.558, 21.862], [10.054, 2.536, 19.44], [3.135, 9.626, 15.594], [9.004, 8.04, 19.047], [4.631, 6.257, 16.284], [6.176, 2.237, 17.964], [2.595, 0.807, 23.676], [9.244, 7.047, 14.846], [5.639, 7.024, 17.886], [3.634, 0.805, 19.82], [7.517, 2.56, 21.863], [3.74, 6.058, 23.251], [3.74, 9.557, 23.25], [6.405, 4.31, 22.151], [8.378, 5.949, 17.977], [9.934, 6.058, 19.457], [10.25, 9.523, 19.576], [2.267, 9.558, 21.862], [3.18, 7.778, 16.503], [3.624, 7.954, 19.651], [6.86, 6.794, 15.79], [8.906, 4.27, 19.773], [3.462, 5.898, 18.123], [6.165, 4.41, 19.826], [6.674, 1.994, 15.469], [8.252, 9.304, 16.23], [4.849, 2.426, 19.612], [1.154, 0.808, 22.151], [8.991, 2.559, 23.252], [10.286, 4.314, 23.62], [10.24, 2.565, 21.666], [3.59, 2.532, 17.856], [7.846, 7.808, 23.676], [1.155, 7.808, 22.148], [8.99, 9.558, 23.251], [2.595, 7.807, 23.674], [10.239, 9.568, 21.664], [10.238, 6.067, 21.665], [5.06, 9.651, 19.435], [1.106, 3.07, 14.682], [0.875, 0.831, 20.002], [2.196, 7.626, 18.305], [2.267, 6.057, 21.862], [2.273, 0.786, 18.311], [6.404, 7.808, 22.15], [1.034, 2.552, 18.08], [6.404, 0.808, 22.15], [8.305, 4.523, 15.131], [7.518, 6.058, 21.864], [10.286, 7.813, 23.621], [0.849, 7.707, 20.029], [3.74, 2.557, 23.252], [4.99, 2.564, 21.668], [5.035, 4.312, 23.623], [5.036, 0.81, 23.622], [4.988, 6.067, 21.666], [4.552, 6.705, 14.386], [6.685, 5.125, 10.76], [0.23, 9.592, 15.069], [4.019, 2.683, 14.416], [9.164, 10.128, 10.682], [9.197, 1.415, 15.709], [3.845, 10.011, 17.668], [5.814, 4.54, 16.82], [1.201, 9.454, 18.151], [9.094, 0.516, 18.83], [4.276, 1.132, 13.015], [7.464, 7.875, 17.615], [9.217, 8.806, 14.812], [3.62, 4.15, 19.86], [8.139, 2.682, 14.342], [4.956, 4.913, 12.609], [2.55, 5.204, 13.445], [0.884, 4.279, 19.98], [0.529, 1.13, 14.9], [4.954, 2.846, 16.326], [7.801, 0.862, 17.263], [3.307, 4.477, 16.046], [8.683, 2.714, 17.861], [2.618, 3.844, 14.505]]}, "run_times": ["melt and quench of 2 cells with the learned potential PET-MAD, 64 runs (168 atoms): 2,061 to 4,903 s each on 4 vCPUs (AMD EPYC, Intel Xeon).", "r²SCAN relaxation, 128 runs (168 atoms): 101 to 600 s each on 16 vCPUs (AMD EPYC, Intel Xeon).", "HSE06 single point, 4 runs (168 atoms): 434 to 776 s each on 16 vCPUs (AMD EPYC, Intel Xeon)."]}